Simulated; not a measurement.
{"reaction": "[Cu(OEt)]2 → 2 Cu(OEt)", "what": "Splitting the dimer of ethoxocopper, in the gas", "ligands": {"OEt": "ethoxo"}, "about": "Each species is calculated as one uncharged molecule in vacuum, in its lowest form found, whatever its form in a real solid, liquid or vapour. Molecules are chosen to fill series, and some have never been made.", "series": ["Splitting the dimer of M(OEt), in the gas", "Splitting the dimer of CuZ, in the gas"], "method": {"program": "The DFT code, in Gaussian basis sets, with all electrons and scalar relativity (X2C).", "structures": "Shapes, conformers and spins were searched with the learned potential OrbMol-v2. The lowest few of each spin were then relaxed in PBE0-D3(BJ), which also gave the harmonic vibrations. That used x2c-TZVPPall on C and H, and the energies' basis on other atoms.", "energies": "Single points on those structures, each with a search for lower electronic states, in x2c-TZVPPall (quadruple zeta from K on) with added diffuse functions, and with no counterpoise correction. Open shells are unrestricted, and so is a singlet where that lowers it. Each species has the spin that is lowest in ωB97M-V, which is the main method. ωB97M(2) is a double hybrid. Its second-order term can fail badly for a partly filled d shell, above all in the first row.", "CCSD(T)": "On restricted Hartree–Fock orbitals, in x2c-TZVPPall, plus MP2's change on going to x2c-QZVPPall with added diffuse functions. Hf to Hg instead have cc-pwCVTZ-PP and cc-pwCVQZ-PP, with core potentials. The valence is correlated, with any shells just under it, and the rest is frozen. It isn't extrapolated to a complete basis.", "thermal_terms": "An ideal gas at 1 bar, of rigid rotors with PBE0-D3(BJ)'s unscaled harmonic vibrations. The entropy of modes under about 100 cm⁻¹ is damped by Grimme's formula. Only one conformer counts, so entropies and free energies of floppy molecules are rough. All the methods share these terms, and the spin–orbit shift.", "charges_and_bond_orders": "Intrinsic charges and spin populations come from the DFT code's own form of intrinsic atomic orbitals, and bond orders are Wiberg–Mayer indices in similar orbitals.", "spin_orbit_coupling": "Only degenerate radicals' first-order lowering is counted, from their PBE0 orbitals, or for a free atom from the DFT code's built-in PBE atom."}, "check_against_measurements": "This reaction counts as unchecked, as the check had too few cases like it. On 20 measured enthalpies of splitting dimers (halides of Li, Na, K, Al, Ga, In, Sn and Fe, and Al2Me6), ωB97M-V is off by a mean of 5 kJ/mol (3.1%), and passes the marks that were set beforehand.", "check_of_the_search": "Of 139 random reactions that were searched again, with 2.5 times the effort and other random starts, 0 of 263 species and 2 of 32 saddles came out over 4 kJ/mol lower. The largest fall in a barrier was 41 kJ/mol (13%). The reaction enthalpies moved by a mean of 0.1 kJ/mol (0.04%). That leaves out 1 whose repeat hadn't ended.", "doubts": ["Some of these results are doubtful; see the notes after them."], "products_less_reactants": {"enthalpy_at_298_K_kJ_per_mol": {"ωB97M-V": 216.7, "PBE0-D3(BJ)": 218.3, "r²SCAN-D4": 243.4, "ωB97M(2)": 245.2, "CCSD(T)": 251.5}, "agreement": "The 5 values agree on its sign. They span 35 kJ/mol, or 16% of ωB97M-V's.", "its_parts_kJ_per_mol": {"ωB97M-V electronic energy": 219.9, "spin–orbit shift": 0.0, "PBE0-D3(BJ) zero-point energy": -3.4, "heating to 298 K": 0.2}, "PBE0-D3(BJ)_entropy_at_298_K_J_per_mol_K": 191, "ωB97M-V_Gibbs_energy_at_1_bar_kJ_per_mol": {"298 K": 160, "500 K": 119, "700 K": 80}, "D3(BJ)_dispersion's_part_of_PBE0's_value_kJ_per_mol": 14.2}, "ceilings_on_the_rate": {"method": "A rough ceiling, as no path was searched: the equilibrium constant, times the rate at which the two products would rejoin if every collision of hard spheres 5 Å across did so, and at most kT/h. A barrier to rejoining, a change of spin or the need to line up makes the real rate lower, perhaps by powers of ten. It's the forward rate alone, in the high-pressure limit, so a small molecule at a reactor's pressure can be far slower, and a surface far faster. The rates aren't checked against measurements, and an error of 10 kJ/mol changes one 8-fold at 300 °C. The methods share their entropies, whose error can be tenfold too, and isn't in the spread.", "200 °C": {"log10_of_the_rate_per_s": {"ωB97M-V": -4.4, "PBE0-D3(BJ)": -4.5, "r²SCAN-D4": -7.3, "ωB97M(2)": -7.5, "CCSD(T)": -8.2}, "spread_across_methods_in_powers_of_ten": 3.8, "in_ωB97M-V": {"set_by": "the products' parting", "ΔH_kJ_per_mol": 214, "log10_of_the_prefactor_of_exp(−ΔH/RT)_per_s": 19.3}}, "300 °C": {"log10_of_the_rate_per_s": {"ωB97M-V": -0.2, "PBE0-D3(BJ)": -0.4, "r²SCAN-D4": -2.6, "ωB97M(2)": -2.8, "CCSD(T)": -3.4}, "spread_across_methods_in_powers_of_ten": 3.2, "in_ωB97M-V": {"set_by": "the products' parting", "ΔH_kJ_per_mol": 213, "log10_of_the_prefactor_of_exp(−ΔH/RT)_per_s": 19.2}}, "400 °C": {"log10_of_the_rate_per_s": {"ωB97M-V": 2.7, "PBE0-D3(BJ)": 2.6, "r²SCAN-D4": 0.6, "ωB97M(2)": 0.5, "CCSD(T)": 0.0}, "spread_across_methods_in_powers_of_ten": 2.7, "in_ωB97M-V": {"set_by": "the products' parting", "ΔH_kJ_per_mol": 211, "log10_of_the_prefactor_of_exp(−ΔH/RT)_per_s": 19.1}}}, "species": [{"species": "[Cu(OEt)]2", "name": "ethoxocopper dimer", "formula": "C4H10Cu2O2", "spin": "singlet", "spins_tried": ["singlet", "quintet"], "starts_relaxed": {"by the learned potential": 70, "by DFT, until clearly higher": 7}, "in_PBE0-D3(BJ)": {"bonds_to_the_centre": [{"ligand": "OEt", "count": 1, "binds": "bridging", "distances_Å": {"Cu–O": [1.883, 1.903]}, "sum_of_those_bonds'_orders": 0.7, "ligand's_intrinsic_charge_e": -0.59}, {"ligand": "OEt", "count": 1, "distances_Å": {"Cu–O": 1.803}, "bond_order": 0.44, "relaxed_force_constant_N_per_m": 255, "ligand's_intrinsic_charge_e": -0.68}], "distance_between_the_centres_Å": 2.324, "bond_order_between_the_centres": 0.09, "centre's_charge_e": {"intrinsic": 0.69, "Bader": 0.6}, "dipole_moment_D": 4.36, "highest_filled_level_eV": -5.69, "orbital_gap_eV": 4.11, "zero_point_energy_kJ_per_mol": 366.0, "entropy_at_298_K_J_per_mol_K": 448, "strongest_harmonic_infrared_bands_[cm⁻¹,km/mol]": [[1101, 73], [1134, 161], [1173, 157], [2932, 144], [2993, 73]], "atoms_Å": "Cu 0.000 0.000 0.000; C -2.057 -3.683 0.095; C -2.019 -2.173 0.094; O -0.709 -1.710 0.344; H -1.691 -4.074 1.046; H -3.076 -4.045 -0.061; H -1.427 -4.081 -0.704; H -2.679 -1.784 0.879; H -2.397 -1.795 -0.865; Cu 0.810 -2.044 -0.752; C 1.816 0.855 -0.913; C 2.584 -0.175 -1.773; O 2.344 -1.504 -1.531; H 0.755 0.965 -1.286; H 2.212 1.869 -1.009; H 1.909 0.594 0.161; H 2.388 0.095 -2.826; H 3.650 0.045 -1.597"}}, {"species": "Cu(OEt)", "name": "ethoxocopper", "formula": "C2H5CuO", "spin": "singlet", "spins_tried": ["singlet", "triplet"], "starts_relaxed": {"by the learned potential": 30, "by DFT, until clearly higher": 3}, "in_PBE0-D3(BJ)": {"bonds_to_the_centre": [{"ligand": "OEt", "count": 1, "distances_Å": {"Cu–O": 1.771}, "bond_order": 0.68, "relaxed_force_constant_N_per_m": 284, "ligand's_intrinsic_charge_e": -0.59}], "centre's_charge_e": {"intrinsic": 0.59, "Bader": 0.56}, "dipole_moment_D": 3.31, "highest_filled_level_eV": -6.33, "orbital_gap_eV": 3.77, "zero_point_energy_kJ_per_mol": 181.3, "entropy_at_298_K_J_per_mol_K": 320, "strongest_harmonic_infrared_bands_[cm⁻¹,km/mol]": [[1146, 83], [1164, 33], [1390, 36], [2959, 104], [3089, 54]], "atoms_Å": "Cu 0.000 0.000 0.000; C -0.173 1.225 -2.910; C 0.048 -0.265 -2.740; O -0.422 -0.780 -1.533; H -1.229 1.471 -2.786; H 0.397 1.781 -2.156; H 0.151 1.567 -3.897; H 1.116 -0.491 -2.887; H -0.492 -0.794 -3.539"}}], "notes_on_the_results": {"doubts": ["ωB97M-V's reaction energy is 35 kJ/mol below CCSD(T)'s 255 (both electronic), so the main value is unsure."], "remarks": ["The dimer is bridged by 1 OEt."]}, "run_times": ["search over shapes, conformers and spins, with the learned potential OrbMol-v2, 2 runs (9 to 18 atoms): 32 to 236 s each on 4 vCPUs (AMD EPYC).", "PBE0-D3(BJ) relaxations and vibrations, in the DFT code (18 atoms): 1,037 s on 16 vCPUs (AMD EPYC).", "single points in four functionals, with PBE0's charges and bond orders, in the DFT code (18 atoms): 218 s on 8 vCPUs (AMD EPYC).", "PBE0-D3(BJ) relaxations and vibrations, in the DFT code (9 atoms): 238 s on 4 vCPUs (AMD EPYC).", "single points in four functionals, with PBE0's charges and bond orders, in the DFT code (9 atoms): 133 s on 4 vCPUs (AMD EPYC).", "CCSD(T) in a triple-zeta basis, and MP2 in a quadruple-zeta one, in the DFT code (18 atoms): 1,152 s on 16 vCPUs (AMD EPYC).", "CCSD(T) in a triple-zeta basis, and MP2 in a quadruple-zeta one, in the DFT code (9 atoms): 66 s on 8 vCPUs (AMD EPYC)."]}